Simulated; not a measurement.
{"property": "adsorption energy beyond DFT", "adsorbate": "N", "adsorbate_name": "nitrogen atom", "adsorbate_formula": "N", "surface": "W(110), with half a layer of O in threefold hollows (2×1)", "series": ["Adsorption of single atoms on W(110), with half a layer of O in threefold hollows (2×1), changing the element", "Adsorption of NHx on W(110), with half a layer of O in threefold hollows (2×1), changing the number of H", "Adsorption of N on metals with adsorbed O, changing the metal, with its usual cover of O"], "definition": "The energy of the slab with one adsorbate, less those of the relaxed clean slab and the free adsorbate, so that a negative one means binding. It has no zero-point, thermal or spin–orbit term.", "slab": "The slab was cut from the bulk crystal, with 4 atomic layers. The lowest 2 are held at the bulk's places. Its cell has 64 W and 8 O, and one adsorbate on one side, which is 0.88 per nm².", "structures": "A value beyond DFT is from single points on r²SCAN+rVV10's lattice and structures, and not at its own minimum. The structure with the adsorbate is the lowest found in which it stays whole, from poses that learned potentials proposed. It is bonded to 3 W of the surface, in a hollow with no atom of the next layer beneath it. Within the slab 2 W–O bonds opened and 2 W–O bonds formed.", "methods": {"RPA": "Exact exchange and the RPA's correlation on PBEsol's orbitals, with PAW, cutoffs of 570 eV for the orbitals and 200 eV for the response, and the DFT code's own corrections for that cutoff and for the mesh. It takes the whole slab, without spin, in a cell 20 Å high, with a shifted 2×2 mesh, and the free adsorbate in a box, spin-polarised, with 3 unpaired electrons. The slab has Fermi–Dirac smearing of 0.1 eV.", "the functionals": "Plane-wave PAW DFT, with a dipole correction and Gaussian smearing of 0.2 eV, extrapolated to none. r²SCAN+rVV10 relaxed the slabs at a cutoff of 570 eV with a Γ-centred 3×3 mesh. rev-vdW-DF2, vdW-DF2 and RPBE each relaxed the lowest structure and its references again, with no search of its own (so a looser form may be lower in it) and with the slab scaled to its own lattice, at 510 eV (570 for vdW-DF2). The free adsorbate is in a box, at Γ with 0.01 eV of smearing. The DFT code's cutoffs are the middle of a smooth edge, and its single points have its search for lower electronic states. The slab's runs have no spin, and that with the adsorbate was tested for a magnetic state."}, "known_errors": {"beyond DFT": "This sort of face and adsorbate is unchecked against measurements. Against 14 measured energies of H, O, I, CH₃, CO and NO on late transition metals, RPA erred by 0.12 eV (6%) on average, which met our marks; r²SCAN+rVV10 erred by 0.54 eV (27%) in the same cases. In tests of convergence alone, a finer mesh or a higher response cutoff moved the RPA by 0.01 eV (1%) on average.", "the functionals": "This sort of face wasn't checked against measurements. On others r²SCAN+rVV10 mostly bound small adsorbates too strongly, with mean errors of 23% for atoms, radicals and CO on bare metals, 31% for other molecules there and 41% on bare conducting compounds. Against the RPA on its own structures, on Cu, Ru, Mo and TiN, r²SCAN+rVV10 bound molecules more strongly by 0.42 eV on average (44%, in 38 cases), and atoms and radicals by 0.45 eV (12%, in 17). rev-vdW-DF2 did so by 21% and 13%. In 70 random cases, two searches that were at least as thorough as this one differed by over 0.05 eV in five (by up to 1.2 eV, or about 50%), and in a sixth only one of them found a minimum with the molecule whole. So a lower structure is missed in a few per cent or more. In 25 cases, 1.3 to 2 times the area moved the energy by 0.02 eV on average (1%), and 0.19 at most. On ten metallic faces two more held layers moved CO's and O's energies by 0.06 eV on average (2%), and by 0.13 at most."}, "adsorption_energy_eV": {"RPA": -5.87, "r²SCAN+rVV10": -6.21, "rev-vdW-DF2": -6.43, "vdW-DF2": -5.91, "RPBE": -5.96}, "agreement": "All the methods agree on the sign.", "structure": {"about": "In Å, from the slab's nearest atom, with z along the outward normal.", "cell_ang": [[10.951, 0.0, 0.0], [-3.65, 10.325, 0.0], [0.0, 0.0, 25.0]], "adsorbate": ["N 1.30 0.91 1.13"], "nearest_atoms_of_the_slab": ["W 0.00 0.00 0.00", "W 1.81 2.50 0.03", "W 2.80 -0.09 0.10", "O 0.41 3.48 1.17", "O 2.32 -1.77 1.19", "O 4.22 0.89 1.23", "W -0.98 2.59 -0.01", "W 0.95 1.21 -2.19", "W 0.86 -2.57 -0.03", "W 4.44 2.58 0.03"]}, "run_times": ["the RPA on PBEsol's orbitals, in the DFT code, 2 runs (72 to 73 atoms): 181 to 182 s each on one H100.", "the RPA on PBEsol's orbitals, for the free adsorbate, in the DFT code (1 atoms): 12 s on one H200."]}